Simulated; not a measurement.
{"formula": "AgAsSe3F6", "space_group": "C2/m", "property": "Seebeck coefficient against doping and temperature", "of": {"carriers": "electrons"}, "method": {"name": "Boltzmann equation at a constant relaxation time, on r²SCAN's bands with spin–orbit coupling and without rVV10", "program": "The DFT code and BoltzTraP2 26.3.1", "known_error": "In our only tests with gaps over 1 eV in r²SCAN, on three oxides and TiCoSb, whose gaps reach 2.2 eV, it fell short of all 14 measured coefficients, typically by a third."}, "notes": ["BoltzTraP2 interpolated the bands from 146 k-points that symmetry leaves distinct, and misses further points near the edges by about 1 meV.", "Each mass is that of one parabolic band with as many electrons and the same conductivity or Seebeck coefficient.", "The values without an axis are for grains of all orientations side by side. In so low a symmetry the axes are the conductivity's principal ones, which are found anew at each doping and temperature.", "While one sign of carrier conducts, the coefficient depends on how the relaxation time changes with energy, and not on its length. The second set of values has scattering in proportion to the density of states, which in doped crystals missed measurements by more, nearly always falling short, and sometimes had the wrong sign.", "The highest power factor is sought among the dopings of 10¹⁷ to 10²¹ per cm³ that give the coefficient the carriers' own sign, and leave the Fermi level within 0.5 eV of the gap.", "Doping only moves the Fermi level in the static crystal's bands, which is crude at 10²¹ per cm³. Phonon drag and polarons are left out, and whether the crystal can be so doped or so heated isn't calculated.", "The remaining notes are on the crystal's structure and ground state.", "r²SCAN+rVV10 puts Cu's and Ag's filled d levels too high, so such a compound's gap is typically 1 to 2 eV too narrow, and can close."], "caution": "Some of these results are doubtful; see the notes after them.", "values": {"net_doping_per_cm3": [1e+18, 1e+19, 1e+20, 1e+21], "seebeck_coefficient_microvolt_per_K": {"300 K": [-586, -389, -198, -56], "600 K": [-674, -475, -280, -102], "900 K": [-724, -526, -329, -142]}, "seebeck_coefficient_with_scattering_by_density_of_states_microvolt_per_K": {"300 K": [-531, -334, -148, 9], "600 K": [-616, -418, -222, -43], "900 K": [-671, -473, -275, -90]}, "seebeck_coefficient_by_axis_microvolt_per_K": {"best conducting": {"300 K": [-589, -391, -199, -55], "600 K": [-674, -476, -280, -103], "900 K": [-727, -529, -332, -147]}, "second": {"300 K": [-590, -392, -200, -53], "600 K": [-671, -473, -276, -92], "900 K": [-713, -515, -317, -123]}, "third": {"300 K": [-574, -377, -190, -66], "600 K": [-678, -480, -286, -118], "900 K": [-741, -543, -346, -166]}}, "conductivity_over_relaxation_time_1e18_per_ohm_m_s": {"300 K": [0.016, 0.16, 1.5, 9.8], "600 K": [0.011, 0.11, 1.0, 7.2], "900 K": [0.0074, 0.074, 0.72, 5.6]}, "conductivity_over_relaxation_time_by_axis_1e18_per_ohm_m_s": {"best conducting": {"300 K": [0.02, 0.2, 1.9, 12], "600 K": [0.014, 0.14, 1.3, 9.1], "900 K": [0.0094, 0.093, 0.91, 7.1]}, "second": {"300 K": [0.02, 0.2, 1.9, 12], "600 K": [0.013, 0.13, 1.3, 8.7], "900 K": [0.0087, 0.087, 0.84, 6.3]}, "third": {"300 K": [0.009, 0.089, 0.81, 5.1], "600 K": [0.0058, 0.057, 0.55, 4.0], "900 K": [0.0041, 0.041, 0.4, 3.3]}}, "undoped_seebeck_coefficient_microvolt_per_K": {"900 K": -226}, "undoped_seebeck_coefficient_with_scattering_by_density_of_states_microvolt_per_K": {"900 K": -486}, "undoped_seebeck_coefficient_by_axis_microvolt_per_K": {"best conducting": {"900 K": 170}, "second": {"900 K": -180}, "third": {"900 K": -1019}}, "undoped_conductivity_over_relaxation_time_1e18_per_ohm_m_s": {"900 K": 5.3e-05}, "undoped_conductivity_over_relaxation_time_by_axis_1e18_per_ohm_m_s": {"best conducting": {"900 K": 7.6e-05}, "second": {"900 K": 4.1e-05}, "third": {"900 K": 4e-05}}, "undoped_carriers_of_each_sign_per_cm3": {"900 K": 4300000000000000.0}, "fermi_level_above_the_conduction_band_bottom_eV": {"300 K": [-0.11, -0.05, 0.01, 0.13], "600 K": [-0.3, -0.18, -0.05, 0.1], "900 K": [-0.5, -0.33, -0.14, 0.06]}, "conductivity_mass_in_electron_masses": {"300 K": [1.7, 1.7, 1.8, 2.9], "600 K": [2.6, 2.6, 2.7, 3.9], "900 K": [3.8, 3.8, 3.9, 5.1]}, "seebeck_mass_in_electron_masses": {"300 K": [2.1, 2.1, 2.0, 1.9], "600 K": [2.0, 2.0, 2.0, 1.8], "900 K": [2.0, 2.0, 2.0, 1.9]}, "highest_power_factor_over_relaxation_time_1e10_W_per_m_K2_s": {"300 K": 6.3, "600 K": 10, "900 K": 12}, "doping_at_that_power_factor_per_cm3": {"300 K": 2e+20, "600 K": 3e+20, "900 K": 5e+20}, "seebeck_coefficient_at_that_power_factor_microvolt_per_K": {"300 K": -161, "600 K": -180, "900 K": -189}, "gap_of_these_bands_eV": 1.89}, "structure": {"cell": {"a": 9.196, "b": 15.287, "c": 5.228, "beta": 92.59}, "sites": [["Ag", "2a", 0, 0, 0], ["Ag", "2d", 0, 0.5, 0.5], ["As", "4g", 0, 0.3244, 0], ["Se", "4i", 0.2249, 0, 0.6195], ["Se", "8j", 0.1099, 0.1184, 0.3949], ["F", "8j", 0.099, 0.3278, 0.2906], ["F", "8j", 0.1123, 0.2445, 0.8837], ["F", "8j", 0.1148, 0.4066, 0.887]], "relaxed_in": "r²SCAN+rVV10", "starting_structure": "a measured one from the Crystallography Open Database"}, "ground_state": {"method": "r²SCAN+rVV10", "program": "dft", "energy_above_hull_meV_per_atom": 0, "magnetic_order": "none"}, "notes_on_the_results": {"notes": ["The bands have a gap of 1.89 eV, against a gap of 1.92 eV without spin–orbit coupling.", "Within 0.3 eV of their bottom, the conduction bands have minima at a point near k = (0.19, 0.98, −0.11) (2 valleys), at the zone-boundary point k = (0, 0, 0.5) (one valley, 0.13 eV higher) and at a point near k = (0.62, 0, 0.07) (2 valleys, 0.22 eV higher). Here k is in the reciprocal axes of the conventional cell. Valleys with a barrier of under 15 meV between them count as one.", "The undoped values hang on the gap, and the coefficient above all on the assumption that electrons and holes have the same relaxation time. At 900 K they hold only for a perfect crystal, since a real one's defects can outnumber so few carriers. At 900 K the coefficient can be tens of μV/K off, since the sums count no state over 18 kT from the Fermi level. At 300 and 600 K the gap is too wide for the sums to give them."]}, "run_times": {"this_property": ["r²SCAN single point (22 atoms, 36 k-points): 12 s on 4 vCPUs (AMD EPYC).", "r²SCAN single point (22 atoms, 120 k-points): 12 s on 16 vCPUs (AMD EPYC).", "r²SCAN single point with band energies (22 atoms, 36 k-points, bands at 64 k-points): 11 s on 16 vCPUs (AMD EPYC).", "r²SCAN single point with band energies, 2 runs (22 atoms, 36 k-points): 15 s (bands at 6 k-points) and 15 s (bands at 10 k-points) on 4 vCPUs (AMD EPYC).", "r²SCAN+SOC single point with band energies, 2 runs (22 atoms, 36 k-points): 31 s (bands at 39 k-points) and 2.0 min (bands at 135 k-points) on 16 vCPUs (AMD EPYC).", "BoltzTraP2, band interpolation and Boltzmann transport (22 atoms, 11 bands, 146 irreducible k-points): 4 s on 4 vCPUs (AMD EPYC).", "BoltzTraP2, band interpolation and search for valleys (22 atoms, 11 bands, 146 irreducible k-points): 2 s on 4 vCPUs (AMD EPYC).", "Together these used 49 vCPU-minutes."]}}